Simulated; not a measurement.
{"formula": "C4H8ErNO8", "space_group": "P2_1", "property": "effective masses", "method": {"name": "r²SCAN+rVV10 without spin–orbit coupling or phonons, as the bare bands' conductivity masses, averaged over each edge's carriers at 300 K", "program": "Our DFT code and BoltzTraP2 26.3.1"}, "notes": ["A carrier's mass is the harmonic mean over directions.", "The distance to the next band is the least at one k-point, among the states within 0.1 eV of the edge.", "Real 4f levels, which are left out, can lie within the gap, and then take the place of a band edge.", "Values are capped at 50 mₑ. A heavier mass is only rough, and the interpolation's noise can make it far too light.", "Coordinates of k are in the reciprocal axes of the conventional cell.", "The remaining notes are on the crystal's structure and ground state.", "Er is calculated as trivalent, with its 4f electrons held in the core, so their moment and levels are left out. Its PAW file is pslibrary's, regenerated with an added f projector that was set by agreement with VASP.", "The gap in r²SCAN+rVV10 is usually too narrow, but the 4f levels that are left out, above all Pr's and Tb's, can really lie inside a wide gap, and make the real one narrower still."], "caution": "Some of these results are doubtful; see the notes after them.", "values": {"electron_mass_mₑ": 5.7, "electron_masses_by_direction_mₑ": {"at 22° from a": 3.8, "along b": 4.9, "at 13° from [101]": 17}, "electron_density_of_states_mass_mₑ": 5.2, "effective_density_of_conduction_states_at_300_K_per_cm3": 3e+20, "conduction_bottom_at": "zone-boundary point k = (0.5, 0, 0)", "distance_to_the_next_conduction_band_eV": 0.04, "hole_mass_mₑ": 9.6, "hole_masses_by_direction_mₑ": {"along b": 4.8, "along c": 11, "normal to the bc plane": "over 50"}, "hole_density_of_states_mass_mₑ": 11, "effective_density_of_valence_states_at_300_K_per_cm3": 9.4e+20, "valence_top_at": "zone-boundary point k = (0.5, 0, 0)", "distance_to_the_next_valence_band_eV": 0.0}, "structure": {"cell": {"a": 6.482, "b": 7.34, "c": 8.619, "beta": 92.83}, "sites": [["N", "2a", 0.0646, -0.0026, 0.1662], ["H", "2a", 0.0535, 0.8571, 0.1561], ["H", "2a", 0.078, 0.5541, 0.8524], ["H", "2a", 0.1051, 0.7851, 0.4298], ["H", "2a", 0.1085, 0.031, 0.2802], ["H", "2a", 0.1679, 0.0534, 0.0915], ["H", "2a", 0.2039, 0.3993, 0.2523], ["H", "2a", 0.4437, 0.6056, 0.6317], ["H", "2a", 0.515, 0.9106, 0.0761], ["Er", "2a", 0.3057, 0.0514, 0.7125], ["C", "2a", 0.0377, 0.7331, 0.5352], ["C", "2a", 0.1918, 0.5458, 0.2269], ["C", "2a", 0.4275, 0.4624, 0.5952], ["C", "2a", 0.463, 0.3017, 0.0091], ["O", "2a", 0.0145, 0.6088, 0.188], ["O", "2a", 0.1036, 0.115, 0.4797], ["O", "2a", 0.1081, 0.7926, 0.6632], ["O", "2a", 0.3162, 0.3617, 0.6748], ["O", "2a", 0.3504, 0.6419, 0.2379], ["O", "2a", 0.341, 0.1742, 0.9682], ["O", "2a", 0.4427, 0.8129, 0.8608], ["O", "2a", 0.4799, 0.911, 0.5219]], "relaxed_in": "r²SCAN+rVV10", "starting_structure": "a measured one from the Crystallography Open Database"}, "ground_state": {"method": "r²SCAN+rVV10", "program": "our DFT code", "energy_above_hull_meV_per_atom": 111, "magnetic_order_without_4f_moments": "none"}, "notes_on_the_results": {"notes": ["Holes, whose edge lies at the zone-boundary point k = (0.5, 0, 0): 4.82 mₑ along b, 11.2 along c and 63 normal to the bc plane, with a harmonic mean of 9.59. Their density-of-states mass, with all bands and valleys, is 11.2 mₑ. At the edge's own wavevector, the next band lies 0.22 eV lower. Among the states within 0.1 eV of the edge, that vertical distance falls to zero."], "on_the_method": {"known_error": "We have no test on bands as narrow as its electrons' and holes', whose masses depend strongly on the functional, and whose real carriers often hop as small polarons."}}, "run_times": {"this_property": ["Our DFT code, r²SCAN+rVV10 single point with band energies, 5 runs (44 atoms, 24 k-points): from 19 s (bands at 42 k-points) to 71 s (bands at 320 k-points) on 16 vCPUs (AMD EPYC), summing to 4.7 min.", "BoltzTraP2, band interpolation and Boltzmann transport (44 atoms, 10 bands, 539 irreducible k-points): 5 s on 4 vCPUs (Intel Xeon).", "Together these used 75 vCPU-minutes."]}}